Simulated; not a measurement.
{"formula": "Ba6Sr2Cu7CoO24", "space_group": "Pmm2", "property": "band gap", "method": {"name": "HSE06, without phonons or spin–orbit coupling", "program": "dft", "known_error": "In our tests HSE06 left no gap in two magnets that are measured to have one of about 1 eV or more."}, "notes": ["The calculation keeps the crystal's symmetry, so it could miss a gap that needs orbitals or charges to order, or atoms to pair.", "The remaining notes are on the crystal's structure and ground state.", "Without a U, r²SCAN can turn an insulating oxide or halide with moments into a metal.", "r²SCAN can give a metal moments that are too large, or that the real one lacks, and can choose the wrong order."], "caution": "The crystal's structure or ground state is in some doubt; see the notes after the results.", "values": {"band_gap_eV": 0.0}, "structure": {"cell": {"a": 7.798, "b": 11.163, "c": 11.242}, "sites": [["Ba", "2e", 0.249, 0, 0], ["Ba", "2f", 0.2534, 0.5, 0.4876], ["Ba", "4i", 0.2478, 0.2515, 0.2467], ["Ba", "4i", 0.2497, 0.2473, 0.7446], ["Sr", "2e", 0.2454, 0, 0.505], ["Sr", "2f", 0.2453, 0.5, 0.001], ["Cu", "1a", 0, 0, 0.2505], ["Cu", "1a", 0, 0, 0.7481], ["Cu", "1b", 0, 0.5, 0.2441], ["Cu", "1b", 0, 0.5, 0.7312], ["Cu", "1c", 0.5, 0, 0.7468], ["Cu", "1d", 0.5, 0.5, 0.2407], ["Cu", "2g", 0, 0.2469, 0.0019], ["Cu", "2g", 0, 0.249, 0.4969], ["Cu", "2h", 0.5, 0.2428, 0.4931], ["Cu", "2h", 0.5, 0.2517, 0.9962], ["Co", "1c", 0.5, 0, 0.2553], ["Co", "1d", 0.5, 0.5, 0.7654], ["O", "2e", 0.2492, 0, 0.2657], ["O", "2e", 0.25, 0, 0.7512], ["O", "2f", 0.2495, 0.5, 0.2316], ["O", "2f", 0.2839, 0.5, 0.7305], ["O", "2g", 0, 0.1177, 0.6247], ["O", "2g", 0, 0.1215, 0.1289], ["O", "2g", 0, 0.1246, 0.3845], ["O", "2g", 0, 0.132, 0.8779], ["O", "2g", 0, 0.3733, 0.6193], ["O", "2g", 0, 0.3783, 0.1092], ["O", "2g", 0, 0.3782, 0.3639], ["O", "2g", 0, 0.4005, 0.8627], ["O", "2h", 0.5, 0.1129, 0.1448], ["O", "2h", 0.5, 0.1161, 0.3779], ["O", "2h", 0.5, 0.1159, 0.6241], ["O", "2h", 0.5, 0.1294, 0.8808], ["O", "2h", 0.5, 0.3597, 0.6047], ["O", "2h", 0.5, 0.3782, 0.108], ["O", "2h", 0.5, 0.3784, 0.3594], ["O", "2h", 0.5, 0.3818, 0.8656], ["O", "4i", 0.25, 0.2408, 0.4939], ["O", "4i", 0.2507, 0.2572, 0.9973]], "relaxed_in": "r²SCAN", "starting_structure": "a calculated one from the Materials Project"}, "ground_state": {"method": "r²SCAN", "program": "dft", "energy_above_hull_meV_per_atom": 169, "band_gap_eV": 0.0, "magnetic_order": "ferrimagnetic"}, "notes_on_the_results": {"notes": ["Neither spin has a gap at the Fermi level in HSE06.", "The remaining notes are on the crystal's structure and ground state.", "The crystal's relaxation began in space group Amm2 with 40 atoms in the primitive cell, and didn't keep that symmetry.", "Against the structure on which the magnetic orders were first compared, the lowest one's relaxation strains the crystal by up to 1.5% and shifts atoms by up to 0.34 Å."]}, "run_times": {"this_property": ["HSE06 single point with band energies (80 atoms, 8 k-points, bands at 3 k-points, spin-polarised): 28 min on 32 vCPUs (Intel Xeon).", "PBEsol+U single point, 2 runs (80 atoms, 4 k-points, spin-polarised): 1.9 to 2.2 min each on 4 vCPUs (Intel Xeon).", "PBEsol+U search for the lowest filling of the orbitals (80 atoms, 4 k-points, spin-polarised, light settings): 17 min on 4 vCPUs (Intel Xeon).", "HSE06 single point with band energies, with its SCF unconverged, 2 runs (80 atoms, 8 k-points, bands at 3 k-points, spin-polarised): 20 to 22 min each on 32 vCPUs.", "Together these used 39 vCPU-hours."]}}